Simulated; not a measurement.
{"formula": "SrPtAs", "space_group": "P6_3/mmc", "property": "electric field gradients and quadrupole couplings", "method": {"name": "r²SCAN", "program": "dft", "known_error": "In our tests on 74 crystals, 83 quadrupole couplings of various elements lay typically 10% from the measured ones, and within 25% four times in five, though small ones can be far off."}, "notes": ["The gradients are for atoms at rest. Vzz is the tensor's principal value of largest size. A coupling is the size of eQVzz/h, for the isotope's tabulated quadrupole moment Q (Stone, IAEA, INDC(NDS)-0833, 2021).", "Spin–orbit coupling is left out, which can move the gradients at and beside Pt. In our tests it moved some heavy elements' by next to nothing, and Bi's in Bi₂Se₃ by over half.", "The remaining notes are on the crystal's structure and ground state.", "A real form can lie above another if it is made at high pressure or temperature. DFT can also misrank two forms, as r²SCAN puts rutile above anatase, and hcp Co above bcc."], "caution": "Some of these results are doubtful; see the notes after them.", "structure": {"cell": {"a": 4.264, "c": 9.022}, "sites": [["Sr", "2a", 0, 0, 0], ["Pt", "2c", "1/3", "2/3", 0.25], ["As", "2d", "1/3", "2/3", 0.75]], "relaxed_in": "r²SCAN", "starting_structure": "a calculated one from the Materials Project"}, "values": {"sites": {"Sr": {"Vzz_1e21_V_per_m2": -2.4, "asymmetry": 0.0, "isotope": "87Sr", "quadrupole_coupling_size_MHz": 17.7, "highest_NQR_line_MHz": 2.95}, "Pt": {"Vzz_1e21_V_per_m2": null}, "As": {"Vzz_1e21_V_per_m2": -9.71, "asymmetry": 0.0, "Vzz_axis": "along c", "isotope": "75As", "quadrupole_coupling_size_MHz": 73.0, "highest_NQR_line_MHz": 36.5}}}, "ground_state": {"method": "r²SCAN", "program": "dft", "energy_above_hull_meV_per_atom": 15, "magnetic_order": "none"}, "notes_on_the_results": {"notes": ["In 10²¹ V/m², Vzz comes out as +19.9 (asymmetry 0.00) at Pt. That isn't given as a value, since it's what is left of large parts that cancel, on which our codes have disagreed.", "At As, a coarser mesh of k-points changes the gradient by 6%.", "By Löwdin's projections, As's p orbital along the axis of Vzz holds 1.40 electrons, and the two across it 1.19 each on average. These counts move charge from anions to cations, so they compare only between sites with like neighbours, and to about 0.03 electron. They can explain a change of tens of percent in a gradient, but no smaller one.", "At Sr, a coarser mesh of k-points may change the gradient by up to a quarter, or by 0.04 × 10²¹ V/m² where it is small.", "The remaining notes are on the crystal's structure and ground state.", "The crystal lies 15 meV per atom above another structure of this formula, one from Alexandria in space group I4_1md."]}, "run_times": {"this_property": ["r²SCAN single point with electric field gradients, 2 runs (6 atoms): 17 s (1,575 k-points) and 34 s (3,249 k-points) on 4 vCPUs (AMD EPYC).", "r²SCAN single point (6 atoms, 864 k-points): 7 s on 4 vCPUs (AMD EPYC).", "Together these used 3.9 vCPU-minutes."]}}